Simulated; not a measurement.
{"formula": "SrAu2Bi", "space_group": "Fm-3m", "property": "Bader charges", "method": {"name": "r²SCAN+rVV10, with Bader's analysis of the density", "program": "our DFT code", "known_error": "In our tests on over 100 crystals, our DFT code's and VASP's mean charges of an element differed by 0.01 e in the median, and by about 0.3 e at most, in perchlorates, where our DFT code's match a calculation with all the electrons."}, "notes": ["A Bader charge is not an oxidation state: in a salt it's usually smaller, and in an alloy it also counts how the atoms share the space.", "Our own script averages the atoms' charges, and gives any maximum of the density on a bond between two like atoms of a non-metal or metalloid to those atoms.", "Electrons between the atoms, as in an electride, count as an atom's unless the density has a maximum there.", "The values leave out spin–orbit coupling."], "values": {"mean_charges_e": {"Sr": 1.39, "Au": -0.79, "Bi": 0.18}, "mean_basin_volumes_Å3": {"Sr": 17.2, "Au": 26.8, "Bi": 26.8}}, "structure": {"cell": {"a": 7.306}, "sites": [["Sr", "4a", 0, 0, 0], ["Au", "8c", 0.25, 0.25, 0.25], ["Bi", "4b", 0.5, 0.5, 0.5]], "relaxed_in": "r²SCAN+rVV10", "starting_structure": "a calculated one from the Alexandria database"}, "ground_state": {"method": "r²SCAN+rVV10", "program": "our DFT code", "energy_above_hull_meV_per_atom": 133, "magnetic_order": "none"}, "run_times": {"this_property": ["Our DFT code, r²SCAN+rVV10 single point with Bader charges (4 atoms, 13×13×13 k-mesh): 13 s on 4 vCPUs (AMD EPYC)."]}}